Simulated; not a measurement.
{"formula": "Ti2RhIr", "space_group": "Cmmm", "property": "Bader charges", "method": {"name": "r²SCAN, with Bader's analysis of the density", "program": "our DFT code", "known_error": "In our tests on over 100 crystals, our DFT code's and VASP's mean charges of an element differed by 0.01 e in the median, and by about 0.3 e at most, in perchlorates, where our DFT code's match a calculation with all the electrons."}, "notes": ["A Bader charge is not an oxidation state: in a salt it's usually smaller, and in an alloy it also counts how the atoms share the space.", "Our own script averages the atoms' charges, and gives any maximum of the density on a bond between two like atoms of a non-metal or metalloid to those atoms.", "Electrons between the atoms, as in an electride, count as an atom's unless the density has a maximum there.", "The values leave out spin–orbit coupling."], "values": {"mean_charges_e": {"Ti": 1.49, "Rh": -1.27, "Ir": -1.72}, "mean_basin_volumes_Å3": {"Ti": 9.2, "Rh": 19.1, "Ir": 21.6}}, "structure": {"cell": {"a": 5.875, "b": 6.861, "c": 2.936}, "sites": [["Ti", "4e", 0.25, 0.25, 0], ["Rh", "2c", 0.5, 0, 0.5], ["Ir", "2d", 0, 0, 0.5]], "relaxed_in": "r²SCAN", "starting_structure": "a calculated one from the Alexandria database"}, "ground_state": {"method": "r²SCAN", "program": "our DFT code", "energy_above_hull_meV_per_atom": 25, "magnetic_order": "none"}, "notes_on_the_results": {"notes": ["The remaining notes are on the crystal's structure and ground state.", "The crystal lies 25 meV per atom above another structure of this formula, one built by analogy with a form of Hf₂RhIr, in space group Cmcm."]}, "run_times": {"this_property": ["Our DFT code, r²SCAN single point with Bader charges (4 atoms, 3,800 k-points): 43 s on 4 vCPUs (Intel Xeon)."]}}